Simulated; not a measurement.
{"formula": "YRhIn5", "space_group": "P4/mmm", "property": "plasma frequency and Fermi velocity", "method": {"name": "r²SCAN", "program": "The DFT code and BoltzTraP2 26.3.1", "known_error": "In our tests on 28 metals, its plasma frequencies missed the measured ones by 13% in the median and were mostly too high, most of all in the magnets Fe and FeSn, at 1.7 and 2.6 times the measured."}, "notes": ["BoltzTraP2 interpolated the bands from 320 irreducible k-points. The sums over the Fermi surface are at 300 K, without spin–orbit coupling. The plasma frequency is Drude's, unscreened. All electrons are taken to have one mean free path λ, which isn't calculated. Correlations that make electrons heavier are left out."], "structure": {"cell": {"a": 4.63, "c": 7.446}, "sites": [["Y", "1a", 0, 0, 0], ["Rh", "1b", 0, 0, 0.5], ["In", "1c", 0.5, 0.5, 0], ["In", "4i", 0, 0.5, 0.3017]], "relaxed_in": "r²SCAN", "starting_structure": "a calculated one from the Materials Project"}, "values": {"plasma_frequency_eV": 4.87, "rms_fermi_velocity_1e5_m_per_s": 8.32, "resistivity_times_mean_free_path_1e-16_ohm_m2": 18.3, "lowest_plasma_frequency_eV": 4.04, "highest_plasma_frequency_eV": 5.24, "resistivity_times_mean_free_path_along_best_axis_1e-16_ohm_m2": 16.1, "resistivity_times_mean_free_path_along_worst_axis_1e-16_ohm_m2": 25.4}, "ground_state": {"method": "r²SCAN", "program": "dft", "energy_above_hull_meV_per_atom": 0, "magnetic_order": "none"}, "notes_on_the_results": {"notes": ["The plasma frequency is 5.24 eV in the ab plane and 4.04 along c, with a root mean square of 4.87. On their own k-mesh, these sums have 0.30 states per eV and atom at the Fermi level.", "The resistivity times λ is 16.1 × 10⁻¹⁶ Ω m² in the ab plane and 25.4 along c, with a harmonic mean of 18.3."]}, "run_times": {"this_property": ["r²SCAN single point with band energies, 2 runs (7 atoms, 294 k-points): 12 s (bands at 60 k-points) and 15 s (bands at 128 k-points) on 4 vCPUs (AMD EPYC).", "r²SCAN single point with band energies, 3 runs (7 atoms, 294 k-points, bands at 320 k-points): 10 to 13 s each on 16 vCPUs (AMD EPYC), summing to 35 s.", "BoltzTraP2, band interpolation and Boltzmann transport, 3 runs (7 atoms, 5 bands): from 10 s (60 irreducible k-points) to 12 s (320 irreducible k-points) on 4 vCPUs (Intel Xeon), summing to 33 s.", "Together these used 13 vCPU-minutes."]}}